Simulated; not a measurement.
{"formula": "Ca2ThH8", "space_group": "Immm", "property": "band gap", "method": {"name": "HSE06, without phonons or spin–orbit coupling, but for the values that name the coupling", "program": "dft", "known_error": "In our tests on 150 semiconductors to which it gave 1 to 4 eV, HSE06 missed the measured gap by 0.3 eV on average, and was up to about 1 eV too narrow in ionic ones."}, "notes": ["HSE06's band edges were sought on its k-mesh, at points where the ground state's bands lie at or near their edges, and where its own levels pointed to a narrower gap. So a place that symmetry doesn't fix is usually taken from those bands, and is only rough.", "The change that spin–orbit coupling makes to the gap is from HSE06 made self-consistent with it.", "Coordinates of k are in the reciprocal axes of the conventional cell."], "structure": {"cell": {"a": 3.653, "b": 5.645, "c": 11.299}, "sites": [["Ca", "4i", 0, 0, 0.3209], ["Th", "2a", 0, 0, 0], ["H", "4h", 0, 0.2245, 0.5], ["H", "4j", 0.5, 0, 0.139], ["H", "8l", 0, 0.2637, 0.1557]], "relaxed_in": "r²SCAN", "starting_structure": "a calculated one from the Alexandria database"}, "values": {"band_gap_eV": 2.24, "gap_type": "indirect", "valence_top_at": "near k = (0, 0.61, 0)", "conduction_bottom_at": "zone-boundary point k = (0.5, 0, 0.5)", "least_direct_gap_eV": 3.3, "least_direct_gap_at": "zone-boundary point k = (0.5, 0, 0.5)", "band_gap_with_spin_orbit_eV": 2.23, "least_direct_gap_with_spin_orbit_eV": 3.28}, "ground_state": {"method": "r²SCAN", "program": "dft", "energy_above_hull_meV_per_atom": 0, "band_gap_eV": 1.94, "band_gap_with_spin_orbit_eV": 1.93, "magnetic_order": "none"}, "run_times": {"this_property": ["HSE06 single point with band energies, 2 runs (11 atoms): 9 s (80 k-points, bands at 4 k-points) and 10 s (45 k-points, bands at 2 k-points) on 16 vCPUs (AMD EPYC).", "HSE06+SOC single point with band energies (11 atoms, 45 k-points, bands at 2 k-points): 50 s on 16 vCPUs (AMD EPYC).", "Together these used 18 vCPU-minutes."]}}